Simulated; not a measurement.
{"film": "amorphous GeS₂", "guest": "Pt", "charge": "0", "method": "Plane-wave PAW DFT in our DFT code, at Γ, in fixed periodic cells with one added atom of the guest. Many starts were proposed by a learned potential, and r²SCAN found every structure here, with a cutoff of 330 eV, coarse grids and a held total spin. Energies are single points at those structures, with a free spin and the program's search for lower electronic states, in r²SCAN, r²SCAN+rVV10 and PBEsol at 570 eV, and in HSE06 and DD-PBE0 at 510 eV. (The cutoffs are smooth, and the program's warnings quote their upper ends, 10% higher.) Another method may prefer another site, spin or path than r²SCAN's. DD-PBE0 is PBE0 with 1/ε∞ of exact exchange, here 0.23. A full shell with a wide gap was tested for a magnetic state only in r²SCAN. There is no spin–orbit coupling, and no thermal or zero-point term. A cell's highest filled and lowest empty Kohn–Sham levels are given where they lie at the guest, shifted for its images, which can put them outside the gap.", "cells": "The film is modelled by 6 periodic cells, with no surface, which were chosen from 10 for a low energy and a wide gap. First a learned NEP potential quenched them from the melt at a median rate of about 0.5 K/ps under 0.3 GPa, and the learned PET-MAD-S 1.6 annealed those. r²SCAN, in an earlier build of our DFT code, then aged each by keeping whichever of over 100 local disturbances lowered it, and r²SCAN+rVV10 relaxed it to zero stress. This record uses 2 of them. ", "check_against_measurements": "This film and charge haven't been checked. In the method's main check, which it missed, singly charged ions' barriers in SiO₂ and As₂Se₃ were about a quarter too low. Six looser comparisons were from 56% too low to 31% too high, and four disputed or doubtful measurements were missed by factors of 2 to 9.", "known_errors": "Cells' barriers scatter by a median 21% of their mean. A missed chain leaves a barrier too high, and a missed site too low. Searched twice as hard from another seed, 11 barriers under 2.8 eV moved by a mean of 7% (37% at worst). Higher ones are usually too high: 11 moved by a mean of 12% (39% at worst), mostly downwards. The RPA, at r²SCAN's structures, differed from 113 full shells' barriers by a mean of 4%, and VASP's r²SCAN from 14 barriers by 1%. In cells four times as large, 9 barriers at charge +1 moved by a mean of 1.4%, and 3 other saddles weren't found again. Real films have rarer and deeper traps, and other defects, than a few small cells do.", "film_alone": {"atoms_in_a_cell": {"Ge": 34, "S": 68}, "density_g_per_cm3": 2.77, "r²SCAN_permittivity_at_Γ_as_a_median_of_three_cells": {"static": 6.29, "optical": 4.33}, "flaws_summed_over_these_cells": {"Ge with 2 bonds": 3, "Ge with 3 bonds": 2}}, "definitions": "A cell's barrier is the highest top on the lowest chain of hops found that takes the guest from its lowest site to a site at least 10 Å away, and counts from the lowest site. The search, in r²SCAN, pulled the guest from the low sites in many directions, ran elastic bands between some of them, converged the saddles that mattered, and relaxed to both sides of each. The other methods were run only at the first site and r²SCAN's one or two highest tops, so they can miss their own highest. It's that atom's own barrier, with no field and no other defect. The charge is the whole cell's, and the barrier has no correction for its images. The film's strain energy is that of its atoms as they stand, with the guest taken away, over the untouched film. Its lasting change compares the last site with the first, each emptied and relaxed. Two of the film's atoms count as bonded up to 0.33 Å over their covalent radii's sum, unless both are Si, Ge, B or P and they share two or more N, O or C neighbours. A bond is listed as broken or made only if their distance also changes by over 0.5 Å, and a metal's contacts with metals, Si or Ge aren't listed.", "this_charge's_mean_energy_over_the_stablest_at_mid-gap_eV": {"r²SCAN": 0.0, "HSE06": 0.0}, "methods_spread_percent_of_r²SCAN's": 13, "methods_agree_on_the_cells'_order": true, "by_cell": {"cell 1": {"search": "4 paths that a learned potential proposed, 210 pulls (44 of them drawing together atoms of the film that had lost a bond) and 9 bands met 167 sites and 30 converged saddles, in 9,533 force calls, of which the last 3,926 gained little or nothing.", "r²SCAN": {"lowest_site": {"film's_bonds_changed": {"broken": {"Ge–S": 1}}, "neighbours_Å": "S 2.30, S 2.34, Ge 2.38, S 2.47", "guest's_Bader_charge_e": 0.03, "cell's_moment_μB": 0, "film's_strain_energy_eV": 1.36, "atoms_within_3.6_Å_of_the_guest_xyz": "S -1.73 0.58 1.39; S 1.54 -0.65 -1.63; Ge -0.44 -2.33 0.02; S 1.35 2.05 0.29; S 1.29 -3.14 1.12"}, "highest_top": {"distance_from_the_lowest_site_Å": 5.2, "film's_bonds_changed_since_then": {"broken": {"Ge–S": 1}, "made": {"Ge–S": 1}}, "neighbours_Å": "Ge 2.28, S 2.31, S 2.40, S 2.42", "guest's_Bader_charge_e": -0.03, "cell's_moment_μB": 0, "film's_strain_energy_eV": 1.84, "atoms_within_3.6_Å_of_the_guest_xyz": "Ge -2.28 -0.13 -0.09; S -0.38 -2.27 0.26; S -0.99 2.10 -0.61; S 1.99 0.04 1.39; Ge -1.25 -2.43 -1.77; S -0.49 1.23 3.16"}, "hops": [{"top_eV": 1.89, "neighbours_at_the_top_Å": "S 2.23, Ge 2.33, S 2.36, S 2.75", "next_site_eV": 1.08, "neighbours_there_Å": "S 2.27, S 2.27, Ge 2.41, S 2.46", "guest_moves_Å": 3.2, "film's_largest_move_Å": 1.7, "lesser_sites_passed": 1}, {"top_eV": 2.31, "neighbours_at_the_top_Å": "S 2.32, S 2.32, Ge 2.33, S 2.87", "next_site_eV": 1.51, "neighbours_there_Å": "S 2.24, Ge 2.34, S 2.34", "guest_moves_Å": 4.4, "film's_largest_move_Å": 1.7, "lesser_sites_passed": 5}, {"top_eV": 2.17, "neighbours_at_the_top_Å": "S 2.20, Ge 2.34, S 2.48, S 2.84", "next_site_eV": 1.52, "neighbours_there_Å": "S 2.31, Ge 2.32, S 2.35, S 2.56", "guest_moves_Å": 1.8, "film's_largest_move_Å": 1.1, "lesser_sites_passed": 1}, {"top_eV": 2.35, "neighbours_at_the_top_Å": "Ge 2.28, S 2.31, S 2.40, S 2.42", "next_site_eV": 1.43, "neighbours_there_Å": "S 2.26, Ge 2.36, S 2.39, Ge 2.60, S 2.93", "guest_moves_Å": 2.3, "film's_largest_move_Å": 2.8, "lesser_sites_passed": 3}, {"top_eV": 2.16, "neighbours_at_the_top_Å": "S 2.28, Ge 2.35, Ge 2.49, S 2.69, S 2.98", "next_site_eV": 1.55, "neighbours_there_Å": "S 2.25, Ge 2.35, S 2.35", "guest_moves_Å": 3.0, "film's_largest_move_Å": 1.3, "lesser_sites_passed": 3}, {"top_eV": 2.3, "neighbours_at_the_top_Å": "S 2.25, S 2.45, Ge 2.49, S 2.74", "next_site_eV": 1.31, "neighbours_there_Å": "S 2.22, S 2.33, Ge 2.38, Ge 2.67", "guest_moves_Å": 4.0, "film's_largest_move_Å": 1.1, "lesser_sites_passed": 1}], "film's_bonds_changed_at_the_end": {"broken": {"Ge–S": 1}, "made": {"Ge–S": 1}}, "lasting_change_in_the_film_eV": 0.07}}, "cell 2": {"search": "5 paths that a learned potential proposed, 219 pulls (37 of them drawing together atoms of the film that had lost a bond) and 10 bands met 168 sites and 30 converged saddles, in 11,009 force calls, of which the last 3,903 gained little or nothing.", "r²SCAN": {"lowest_site": {"film's_bonds_changed": {"broken": {"Ge–S": 2}, "made": {"Ge–S": 2}}, "neighbours_Å": "S 2.27, S 2.37, Ge 2.37, S 2.50", "guest's_Bader_charge_e": 0.04, "cell's_moment_μB": 0, "lowest_empty_level": {"share_on_the_guest": 0.23}, "film's_strain_energy_eV": 1.84, "atoms_within_3.6_Å_of_the_guest_xyz": "S 2.12 0.80 0.16; S -2.09 -1.08 0.27; Ge -0.91 2.16 -0.36; S 0.81 -2.25 -0.71; Ge -1.39 -2.80 -1.05; S 0.33 0.02 -3.36"}, "highest_top": {"distance_from_the_lowest_site_Å": 3.9, "film's_bonds_changed_since_then": {"broken": {"Ge–S": 2}, "made": {"Ge–S": 3}}, "neighbours_Å": "S 2.28, Ge 2.41, S 2.44, S 2.60", "guest's_Bader_charge_e": -0.05, "cell's_moment_μB": 0, "highest_filled_level": {"share_on_the_guest": 0.37}, "film's_strain_energy_eV": 0.68, "atoms_within_3.6_Å_of_the_guest_xyz": "S 1.45 0.28 -1.74; Ge 0.35 0.06 2.38; S 0.46 -2.04 1.26; S -1.70 1.02 1.68; S -2.30 -0.67 -2.34"}, "hops": [{"top_eV": 1.65, "top_is": "the highest point of a pull or a band, as no saddle converged", "neighbours_at_the_top_Å": "S 2.33, S 2.38, Ge 2.52, Ge 2.53, Ge 2.67", "next_site_eV": 0.14, "neighbours_there_Å": "Ge 2.34, S 2.36, S 2.36, Ge 2.39", "guest_moves_Å": 2.7, "film's_largest_move_Å": 1.7, "lesser_sites_passed": 2}, {"neighbours_at_the_top_Å": "S 2.28, Ge 2.41, S 2.44, S 2.60", "next_site_eV": 0.14, "neighbours_there_Å": "S 2.32, S 2.34, Ge 2.35, S 2.51", "guest_moves_Å": 4.5, "film's_largest_move_Å": 2.1, "lesser_sites_passed": 9}, {"top_eV": 1.7, "neighbours_at_the_top_Å": "S 2.23, Ge 2.34, S 2.55", "next_site_eV": 0.15, "neighbours_there_Å": "S 2.27, Ge 2.41, S 2.42, Ge 2.42", "guest_moves_Å": 2.9, "film's_largest_move_Å": 2.5, "lesser_sites_passed": 1}, {"top_eV": 1.32, "neighbours_at_the_top_Å": "S 2.26, S 2.34, Ge 2.43, Ge 2.59", "next_site_eV": 0.17, "neighbours_there_Å": "S 2.28, S 2.29, Ge 2.35", "guest_moves_Å": 1.6, "film's_largest_move_Å": 0.9}, {"top_eV": 1.75, "neighbours_at_the_top_Å": "S 2.33, S 2.34, Ge 2.38, S 2.50, Ge 2.53", "next_site_eV": 0.43, "neighbours_there_Å": "S 2.31, Ge 2.33, S 2.35, S 2.47, Ge 2.95", "guest_moves_Å": 3.4, "film's_largest_move_Å": 1.3, "lesser_sites_passed": 5}, {"top_eV": 1.94, "neighbours_at_the_top_Å": "S 2.17, S 2.34, S 2.49", "next_site_eV": 0.81, "neighbours_there_Å": "S 2.32, S 2.36, S 2.37, S 2.39", "guest_moves_Å": 2.3, "film's_largest_move_Å": 2.0, "lesser_sites_passed": 1}], "film's_bonds_changed_at_the_end": {"broken": {"Ge–S": 2}, "made": {"Ge–S": 2}}, "lasting_change_in_the_film_eV": 0.0}}}, "doubts": ["Some of these results are doubtful; see the notes after them."], "notes_on_the_results": {"doubts": ["At the lowest site in cell 1, the guest binds to or undoes a flaw of the cell's own (Ge with 2 bonds), which may hold some of the charge, and may be rarer in a real film.", "At the lowest site in cell 2, the guest binds to or undoes a flaw of the cell's own (Ge with 3 bonds), which may hold some of the charge, and may be rarer in a real film."]}, "run_times": ["further relaxations at one charge, in r²SCAN at the searches' cutoff, in our DFT code, 2 runs (103 atoms): 130 to 135 s each on one H100.", "a stretch of the search for hops, in r²SCAN at the searches' cutoff, in our DFT code, 4 runs (103 atoms): 479 to 887 s each on one H100.", "searches for saddles and their ends with a learned potential, and not DFT, 4 runs (103 atoms): 192 to 515 s each on one shared H100.", "saddles from proposed paths, in r²SCAN at the searches' cutoff, in our DFT code, 2 runs (103 atoms): 138 to 148 s each on one H100.", "single points in r²SCAN, with the search for lower states, in our DFT code, 8 runs (102 to 103 atoms): 118 to 1,395 s each on 8 vCPUs (AMD EPYC 9755).", "single points in r²SCAN, then r²SCAN+rVV10, then PBEsol, with the search for lower states, in our DFT code, 6 runs (103 atoms): 333 to 495 s each on 8 vCPUs (AMD EPYC 9755).", "single points in HSE06, then DD-PBE0, with the search for lower states, in our DFT code, 2 runs (103 atoms): 1,434 to 2,062 s each on 16 vCPUs (Intel Xeon 6975P-C, Intel Xeon Platinum 8488C).", "single points in HSE06, then DD-PBE0, with the search for lower states, in our DFT code, 4 runs (103 atoms): 39 to 40 s each on one H100.", "relaxations of the film with the guest taken out, in r²SCAN at the searches' cutoff, in our DFT code, 2 runs (102 atoms): 606 to 697 s each on 4 vCPUs (AMD EPYC 9755).", "bands that could complete a lower chain, in r²SCAN at the searches' cutoff, in our DFT code (103 atoms): 41 s on one H100."]}